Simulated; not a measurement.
{"series": "One C atom in each repeat of the asymmetric 35.4° boundary (1 -4 1)/(-11 -4 5) (Σ27) of Rh (fcc)", "what_changes": "its site, of which the three lowest are chosen and the rest sampled", "about": "These values are gathered from the members' own records, and the series may have further members that aren't given here. A pair of members is compared in the methods that have both. The methods disagree on it if two put it in opposite orders, each by more than any stated margin, and it's otherwise too close to tell if one is within that margin. Signs are counted likewise. A percentage is null where the mean size is within the margin. Agreement between methods doesn't show that they're right.", "quantities": [{"quantity": "the added specific resistance at 300 K, in fΩ m²", "methods_and_checks": ["Plane-wave DFT, of one flat boundary in a small repeat, which r²SCAN relaxed from learned potentials' proposals. Clean, it has about 0.45 fΩ m² in r²SCAN. A resistance is from the Landauer transmission, and leaves out the perfect crystals' ballistic one. We found no usable measurement of what a known amount of an impurity adds to a boundary's resistance. On elemental metals' clean boundaries this method missed its lab check, as in earlier studies, since real polycrystals resisted up to several times as much. These energies haven't been compared with measurements."], "members": [{"member": "number 1 of a learned potential's 129 sites", "r²SCAN": 0.025, "PBEsol": 0.024, "LAK": 0.024}, {"member": "number 2 of a learned potential's 129 sites", "r²SCAN": 0.008, "PBEsol": 0.008, "LAK": 0.009}, {"member": "number 3 of a learned potential's 129 sites", "r²SCAN": 0.022, "PBEsol": 0.022, "LAK": 0.022}, {"member": "number 16 of a learned potential's 129 sites", "r²SCAN": 0.023, "PBEsol": 0.023, "LAK": 0.024}, {"member": "number 41 of a learned potential's 129 sites", "r²SCAN": 0.025, "PBEsol": 0.024, "LAK": 0.026}, {"member": "number 67 of a learned potential's 129 sites", "r²SCAN": 0.011, "PBEsol": 0.009, "LAK": 0.013}, {"member": "number 92 of a learned potential's 129 sites", "r²SCAN": 0.029, "PBEsol": 0.029, "LAK": 0.027}, {"member": "number 117 of a learned potential's 129 sites", "r²SCAN": 0.039, "PBEsol": 0.037, "LAK": 0.04}], "agreement": {"margin": 0.007, "all methods": {"on_each_member's_sign": {"agree": 8, "disagree": 0}, "on_each_pair's_order": {"agree": 17, "disagree": 0, "too_close_to_tell": 11}}, "PBEsol against r²SCAN": {"on_each_member's_sign": {"agree": 8, "disagree": 0}, "on_each_pair's_order": {"agree": 17, "disagree": 0, "too_close_to_tell": 11}, "mean_difference": -0.00075, "mean_absolute_difference_as_percent_of_the_mean_size": 3.3, "mean_absolute_difference_in_changes_between_members_as_percent_of_their_mean_size": 8.8}, "LAK against r²SCAN": {"on_each_member's_sign": {"agree": 8, "disagree": 0}, "on_each_pair's_order": {"agree": 17, "disagree": 0, "too_close_to_tell": 11}, "mean_difference": 0.000375, "mean_absolute_difference_as_percent_of_the_mean_size": 4.9, "mean_absolute_difference_in_changes_between_members_as_percent_of_their_mean_size": 12.9}}}, {"quantity": "the segregation energy from the bulk, in eV for each guest, which favours the boundary if negative", "methods_and_checks": ["Plane-wave DFT, of one flat boundary in a small repeat, which r²SCAN relaxed from learned potentials' proposals. Clean, it has about 0.45 fΩ m² in r²SCAN. A resistance is from the Landauer transmission, and leaves out the perfect crystals' ballistic one. We found no usable measurement of what a known amount of an impurity adds to a boundary's resistance. On elemental metals' clean boundaries this method missed its lab check, as in earlier studies, since real polycrystals resisted up to several times as much. These energies haven't been compared with measurements."], "members": [{"member": "number 1 of a learned potential's 129 sites", "r²SCAN": -1.2, "PBEsol": -1.14, "RPBE": -0.98}, {"member": "number 2 of a learned potential's 129 sites", "r²SCAN": -0.98, "PBEsol": -0.95, "RPBE": -0.82}, {"member": "number 3 of a learned potential's 129 sites", "r²SCAN": -0.99, "PBEsol": -0.97, "RPBE": -0.81}, {"member": "number 16 of a learned potential's 129 sites", "r²SCAN": -0.71, "PBEsol": -0.64, "RPBE": -0.53}, {"member": "number 41 of a learned potential's 129 sites", "r²SCAN": -0.49, "PBEsol": -0.48, "RPBE": -0.35}, {"member": "number 67 of a learned potential's 129 sites", "r²SCAN": -0.09, "PBEsol": -0.06, "RPBE": -0.06}, {"member": "number 92 of a learned potential's 129 sites", "r²SCAN": 0.19, "PBEsol": 0.27, "RPBE": 0.29}, {"member": "number 117 of a learned potential's 129 sites", "r²SCAN": 0.71, "PBEsol": 0.87, "RPBE": 0.75}], "agreement": {"margin": 0.1, "all methods": {"on_each_member's_sign": {"agree": 7, "disagree": 0, "too_close_to_tell": 1}, "on_each_pair's_order": {"agree": 27, "disagree": 0, "too_close_to_tell": 1}}, "PBEsol against r²SCAN": {"on_each_member's_sign": {"agree": 7, "disagree": 0, "too_close_to_tell": 1}, "on_each_pair's_order": {"agree": 27, "disagree": 0, "too_close_to_tell": 1}, "mean_difference": 0.0575, "mean_absolute_difference_as_percent_of_the_mean_size": 8.6, "mean_absolute_difference_in_changes_between_members_as_percent_of_their_mean_size": 6.8}, "RPBE against r²SCAN": {"on_each_member's_sign": {"agree": 7, "disagree": 0, "too_close_to_tell": 1}, "on_each_pair's_order": {"agree": 27, "disagree": 0, "too_close_to_tell": 1}, "mean_difference": 0.131, "mean_absolute_difference_as_percent_of_the_mean_size": 19.6, "mean_absolute_difference_in_changes_between_members_as_percent_of_their_mean_size": 10.3}}}]}